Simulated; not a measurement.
{"formula": "RbPrSe2", "space_group": "R-3m", "property": "band gap under pressure", "method": {"name": "r²SCAN+rVV10, from cells of slightly less and more volume with the shape and atoms relaxed, at 0 K", "program": "our DFT code", "known_error": "In our tests of r²SCAN on nine mostly stiff crystals without moments, the gap's dE/d ln V was on average 1.0 eV from the measured one and its dE/dP 7 meV per GPa, though a soft crystal's error per GPa can be many times that; none of those tests used our PAW files with 4f in the core."}, "notes": ["With 4f held in the core, the band edges are those of the other electrons, and the real crystal may have a 4f level between them.", "The remaining notes are on the crystal's structure and ground state.", "Pr is calculated as trivalent, with its 4f electrons held in the core, so their moment and levels are left out. Its PAW file is pslibrary's, regenerated with an added f projector that was set by agreement with VASP.", "The gap in r²SCAN+rVV10 is usually too narrow, but the 4f levels that are left out, above all Pr's and Tb's, can really lie inside a wide gap, and make the real one narrower still."], "structure": {"cell": {"a": 4.37, "c": 23.75}, "sites": [["Rb", "3a", 0, 0, 0], ["Pr", "3b", 0, 0, 0.5], ["Se", "6c", 0, 0, 0.2351]], "relaxed_in": "r²SCAN+rVV10", "starting_structure": "a measured one from the Crystallography Open Database"}, "values": {"gap_slope_with_pressure_meV_per_GPa": -51.0, "gap_slope_with_log_volume_eV": 1.93, "least_direct_gap_slope_with_log_volume_eV": 2.13, "hydrostatic_bulk_modulus_GPa": 37.8}, "ground_state": {"method": "r²SCAN+rVV10", "program": "our DFT code", "energy_above_hull_meV_per_atom": 0, "band_gap_eV": 2.17, "magnetic_order_without_4f_moments": "none"}, "notes_on_the_results": {"notes": ["With 2% less and more volume (steps of 0.02 in ln V), and the shape and atoms relaxed, the pressure changes by +0.79 and −0.72 GPa, which is a bulk modulus of 37.8 GPa. Each 1% of volume changes a by 0.30% and c by 0.39%.", "The r²SCAN+rVV10 gap changes by −40 meV when squeezed and by +38 meV when stretched, so dE/d ln V is 1.93 eV and dE/dP is −51.0 meV per GPa.", "The least direct gap changes by −44 meV when squeezed and by +42 meV when stretched, so its dE/d ln V is 2.13 eV and its dE/dP is −56.3 meV per GPa."]}, "run_times": {"this_property": ["Our DFT code, r²SCAN+rVV10 relaxation in a fixed cell, 5 runs (4 atoms, 338 k-points): from 10 s (1 step) to 18 s (3 steps) on 4 vCPUs (AMD EPYC), summing to 71 s.", "Our DFT code, r²SCAN+rVV10 single point with band energies, 3 runs (4 atoms, 81 k-points, bands at 40 k-points): 9 to 10 s each on 4 vCPUs (AMD EPYC), summing to 28 s.", "Together these used 6.6 vCPU-minutes."]}}